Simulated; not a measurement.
{"property": "binding energies and charge levels of a defect pair", "host": "germanium", "formula": "Ge", "space_group": "Fd-3m", "defect": "Sb on a site of Ge next to an interstitial H", "symbol": "Sb_Ge–H_i", "method": "The defects' values and the gaps are calculated by DFT, and not measured. The main ones are the hybrid HSE06's, with r²SCAN's beside them where those were obtained. The program is the DFT code, a plane-wave PAW code, at 420 eV, with one mean-value k-point in each supercell. In every functional the cell is held at r²SCAN's lattice, and the host's sites and the distances between them are r²SCAN's. At each charge r²SCAN relaxed many starts in the small cell (sites, bonds made or broken, spins and random moves), and the best of those in the main cell. HSE06 then relaxed the best few at the charges that might be stable, with further starts where a carrier might settle on one atom. In the main cell the lowest states' energies add r²SCAN's change from that k-point to a 2×2×2 mesh. Charged cells have Kumagai and Oba's correction (Phys. Rev. B 89, 195205), by our own code, with the static permittivity. Band edges are the perfect crystal's in the same functional, a hybrid's from a coarse mesh plus r²SCAN's change to a fine one, and they aren't shifted to the measured gap. As a check of the size, r²SCAN's lowest structures were relaxed again in the large cell. There is no spin–orbit coupling, dispersion term or vibrational energy. Each run's spin is collinear and fixed. Open shells with no net spin were tried only on dangling bonds in a covalent crystal, or where some moments had turned over by themselves. Holes on separate anions were mostly tried only with parallel spins, so their net spin is undecided.", "known_error": "Against 60 measured levels of pairs, most of them in Si and none a deep one in an oxide, this method's HSE06 missed by 0.09 eV on average and by at most 0.42, so close levels or spins may be in the wrong order, and 14 of the 60 came out metastable or at or beyond a band's edge. Against 18 measured binding energies HSE06 missed by 0.21 eV on average and by at most 0.74, nearly always binding too strongly. Other functionals' values weren't checked against measurements. Levels in wide-gap oxides and nitrides are probably less sure, since they move with the share of exact exchange. The large cell moved about 95% of r²SCAN's levels and bindings by 0.09 eV or less, though it tends to move a layered host's further. Searching 61 defects again, with three times the random moves, found a lower state in HSE06 for 5 of them, by 0.2 to 0.5 eV, and at 7 of 183 stable charges.", "definitions": "The two parts are nearest neighbours of their kinds of site, and an interstitial lies beside its partner or on an atom beside it. A binding energy is the separate parts' energy less the pair's, so it's positive where they attract. At a fixed charge the parts share it in the cheapest way that their counted states allow, which may leave a hole (h⁺) or an electron (e⁻) to the crystal. At a given Fermi level each has its own stable charge, and electrons come and go at that level. A neutral defect is the lowest of its neutral state and its charged ones with their carriers given to the crystal, at the band's edge or self-trapped. Each charge has the lowest sites, shape and spin that were found for it, so a level may join states on unlike sites. Levels are thermodynamic. Stable charges, structures and unlabelled values are HSE06's. A level at or just beyond an edge is of a localised state, and may lie inside the real gap, above all where HSE06's is too narrow. Another functional's values are for the same charges, from its own valence band, and may lie outside its own gap. They're left out where no such state was obtained in it, or its lowest isn't counted. A state isn't counted if a carrier has over 30% of its weight spread on the far half of the atoms, so shallow, hydrogen-like levels are missing, and such a donor or acceptor shows as charged across the gap. Nor is one in which the host breaks down at an extreme charge, by joining its anions with more holes than the parts bring or by further atoms leaving their sites, though most that have a milder charge's shape do count, as do most pairs with v_O at +2. Such states weren't searched in full. A state's energy is its cell's less the perfect cell's, with its electrons exchanged at the valence band's top and no reservoir for its atoms. Its nearest atoms are in Å from its middle. An atom's moment is the spin in its share of the cell, which can be a neighbour's dangling bond's. A small v is a vacancy.", "notes_with_values_in_HSE06_unless_they_name_another_method": [], "band_gap_eV": {"HSE06": 0.75, "r2SCAN": 0.35}, "binding_energies": {"at_fixed_charge": [{"reaction": "Sb_Ge(+1) + H_i(-1) → Sb_Ge–H_i(0)", "binding_eV": {"HSE06": 0.85, "r2SCAN": 0.82, "r2SCAN_in_the_large_cell": 0.82}}], "by_fermi_level_in_HSE06": [{"fermi_level": "the valence band's top", "reaction": "Sb_Ge(+1) + H_i(+1) + 2 e⁻ → Sb_Ge–H_i(0)", "binding_eV": {"HSE06": -0.05}}, {"fermi_level": "mid-gap", "reaction": "Sb_Ge(+1) + H_i(+1) + 2 e⁻ → Sb_Ge–H_i(0)", "binding_eV": {"HSE06": 0.7}}, {"fermi_level": "the conduction band's bottom", "reaction": "Sb_Ge(+1) + H_i(-1) → Sb_Ge–H_i(0)", "binding_eV": {"HSE06": 0.85}}], "between_neutral_defects_in_HSE06": {"binding_eV": {"HSE06": 1.37}, "with_their_carriers_in_the_crystal": ["Sb_Ge(+1)"]}}, "stable_charges_in_HSE06": [0], "charge_transition_levels": [], "parts_alone": {"Sb_Ge": {"stable_charges_in_HSE06": [1], "charge_transition_levels": []}, "H_i": {"stable_charges_in_HSE06": [1, -1], "charge_transition_levels": [{"transition": "(+1/-1)", "above_valence_band_eV": {"HSE06": 0.45, "r2SCAN": 0.28, "r2SCAN_in_the_large_cell": 0.29}, "below_conduction_band_in_HSE06_eV": 0.3}], "levels_of_metastable_charges_between": [{"transition": "(+1/0)", "above_valence_band_eV": {"HSE06": 0.67}, "below_conduction_band_in_HSE06_eV": 0.08}, {"transition": "(0/-1)", "above_valence_band_eV": {"HSE06": 0.23}, "below_conduction_band_in_HSE06_eV": 0.52}]}}, "states": [{"method": "HSE06, with r²SCAN's change to the finer mesh in its energy", "charge": 2, "stable_for_fermi_levels_eV": null, "net_spin_μB": 0, "structure": "One Sb lies on a 4-fold site of Ge, with 4 Ge at 2.61 to 2.64 Å and 1 H at 3.18 Å. One H lies between the sites, with 2 Ge at 1.64 to 1.68 Å. Those two atoms are 3.18 Å apart. Of the host's other atoms, these have drawn apart: Ge–Ge from 2.46 to 3.31 Å.", "energy_eV": {"HSE06": -2206.989}, "of_which_Kumagai_Oba_correction_eV": 0.345}, {"method": "HSE06, with r²SCAN's change to the finer mesh in its energy", "charge": 0, "stable_for_fermi_levels_eV": [0.0, 0.75], "net_spin_μB": 0, "structure": "One H lies between the sites, with 1 Ge at 1.60 Å. One Sb lies on a 4-fold site of Ge, with 4 Ge at 2.62 to 3.06 Å. Those two atoms are 4.66 Å apart.", "energy_eV": {"HSE06": -2207.261}, "of_which_Kumagai_Oba_correction_eV": 0, "nearest_atoms": ["H -1.34 -1.34 1.34", "Sb 1.34 1.34 -1.34", "Ge -0.42 -0.42 0.42", "Ge -2.83 -2.83 -0.07", "Ge -2.83 0.07 2.83", "Ge 0.07 -2.83 2.83", "Ge 2.95 2.95 -0.03", "Ge 2.95 0.03 -2.95", "Ge 0.03 2.95 -2.95", "Ge -4.20 -1.37 1.37", "Ge -1.36 -4.20 1.37", "Ge -1.37 -1.37 4.20", "Ge -1.43 -1.43 -1.54", "Ge -1.43 1.54 1.43", "Ge 1.54 -1.43 1.43"], "next_state_found": {"method": "HSE06", "higher_by_eV": {"HSE06": 0.45}, "net_spin_μB": 0, "structure": "One H lies between the sites, with 1 Sb at 1.86 Å and 9 Ge at 2.56 to 2.95 Å. One Sb lies 0.41 Å from a 4-fold site of Ge, with 1 H at 1.86 Å and 4 Ge at 2.61 to 2.78 Å. Those two atoms are 1.86 Å apart."}}], "search": {"charges_tried": [-2, -1, 0, 1, 2, 3, 4], "r2SCAN_relaxations_in_the_small_cell": 400, "r2SCAN_relaxations_in_the_main_cell": 25, "HSE06_relaxations": 5}, "host_crystal": {"lattice": "relaxed in r²SCAN", "primitive_cell_Å": ["0.0000 2.8377 -2.8377", "-2.8373 -2.8377 0.0000", "0.0000 2.8377 2.8377"], "atoms_Å": ["Ge -2.1280 0.7094 -2.1283", "Ge -0.7093 2.1283 2.1283"], "static_permittivity_in_r2SCAN_xx_yy_zz": [17.6, 17.6, 17.6], "supercells": {"small": {"atoms": 64, "nearest_image_Å": 11.3}, "main": {"atoms": 216, "nearest_image_Å": 17.0, "matrix": [[3, 6, 3], [3, 0, 3], [3, 0, -3]], "k_point": [0.23, -0.23, -0.25]}, "large": {"atoms": 440, "nearest_image_Å": 23.7}}}, "run_times": ["search of many r²SCAN relaxations, four at a time, in the small cell, 11 runs (64 to 65 atoms): 1,072 to 3,354 s each on 16 vCPUs (AMD EPYC, Intel Xeon).", "r²SCAN relaxation, in the main cell: 79 s on 32 vCPUs (AMD EPYC).", "r²SCAN relaxation, in the main cell, 25 runs: 6 to 23 s each on one H100.", "HSE06 band edges, in the primitive cell (2 atoms): 10 s on 32 vCPUs (AMD EPYC).", "r²SCAN band edges, in the primitive cell, 2 runs (2 atoms): 6 to 20 s each on 32 vCPUs (AMD EPYC).", "HSE06 relaxation, in the main cell, 6 runs: 16 to 22 s each on one H100.", "r²SCAN single point, in the main cell on 2×2×2 k-points: 239 s on 32 vCPUs (AMD EPYC).", "r²SCAN single point, in the main cell on 2×2×2 k-points, 6 runs: 12 to 21 s each on one H100.", "r²SCAN single point, in the main cell, 2 runs: 5 to 6 s each on one H100.", "r²SCAN relaxation, in the large cell, 3 runs: 14 to 20 s each on one H100."]}